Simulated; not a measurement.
{"title": "A matched pair for the selective deposition of HfO₂: HfCp(NMe₂)₃, with EtSH as the inhibitor, on Cu(111) and on SiO₂", "precursor": "HfCp(NMe₂)₃ [(cyclopentadienyl)tris(dimethylamido)hafnium]", "inhibitor": "EtSH [ethanethiol]", "co-reactant": "H₂O [water]", "series": ["Selective deposition: HfCp(NMe₂)₃ [(cyclopentadienyl)tris(dimethylamido)hafnium], after each inhibitor, on two surfaces. The first is bare Cu(111), and the second is amorphous SiO₂ with 4.1 OH per nm²"], "method": "Plane-wave PAW DFT, on periodic slabs. Learned potentials quenched any glass and proposed the poses and paths, and r²SCAN+rVV10 refined the lowest, so it gives the structures, bond lengths and charges. The other functionals' energies are single points on those structures, with hybrids only where the slab has a gap. A lower pose or path may exist, and only a few sorts of first reaction were searched. On a layer those were up to three sorts at what is left of the surface, and one attack on the inhibitor.", "known_errors": "Such calculations failed our test of whether they predict a measured selectivity. A kinetic rule, which we fixed beforehand, turned their energies into a call of growth on one surface, on the other, or with no selectivity. It was right for 22 of 50 published cases (44%), where always saying “no selectivity” is right for 25. Of the 25 selective cases it got 6 and had 3 backwards, and it called 9 of the other 25 selective. Where all the functionals agreed it was right for 19 of 38. On 24 further cases it got 11, as does that same guess. This tests the slabs, the energies and that rule together, and says nothing of any one energy's accuracy. The simpler comparisons of rates that are given here weren't tested themselves, and neither they nor the methods' agreement should be read as a forecast of whether or where a film grows. Each surface is one small, ideal patch, which is taken to stay as it is. A rate is that of the most reactive site that was found, however scarce, so a face with few such sites can seem as reactive as one with many. Steps, grain boundaries, dirt, later reactions, the precursor's decomposition in the gas and the growth of nuclei are left out, so a ratio of first steps' rates isn't a film's selectivity. This method's transition states missed our check against measurements: r²SCAN+rVV10 put 18 of 19, mostly of small molecules on silicon and metals, lower against the gas than experiments do, and was off by 0.38 eV on average (76% of their mean size, or 3.7 decades in a rate at 250 °C), and rev-vdW-DF2 by 0.30 eV (59%). A second check judged r²SCAN+rVV10's mean errors by pass marks that we fixed beforehand. Its measurements are mostly of small molecules, and its desorptions mostly of weakly bound ones, near 200 K. The 55 free-energy barriers to desorption from metals were 22% off, mostly too high, which passes, but is no better than guessing one value for all (rev-vdW-DF2 was 30% off, mostly too low, and misses). Without Au and Ag r²SCAN+rVV10's error is 32%, which would miss. The 31 on bare oxides and graphite were 18% off, which passes (rev-vdW-DF2 was 29% off, and misses). The 20 prefactors of desorption were 1.5 decades off, mostly too high, which only just passes, but is no better than guessing one value for all. The 16 free-energy barriers to a first reaction on metals were 26% off, mostly too low, which misses (rev-vdW-DF2 was 26% off, mostly too low, and misses). The 14 free-energy barriers to a layer's decomposition on metals were 51% off, mostly too high, which misses, and is no better than guessing one value for all (rev-vdW-DF2 was 50% off, and misses). The worst was four times too high, in a perfect layer that left its fragments no free site, and 3 more layers gave no value. The 10 chances that a precursor reacts at a collision were 4.2 decades off, too high in 8, which misses, and is no better than guessing one value for all (rev-vdW-DF2 was 4.0 decades off, too high in 8, and misses). About half of those references are our estimates from the dose that saturates a face, whereas the calculation is for its best site. The 12 chances that H₂ or CH₄ reacts at a collision with a metal were 1.6 decades off, too high in 12, which passes (rev-vdW-DF2 was 1.0 decades off, too high in 10, and passes). The 43 full layers' densities were 27% off, which misses. On metals the outcome was right for 42 of 43 molecules that react on heating, and 18 of 27 that leave whole, which misses. Another 5 of its slowest cases hadn't ended. No rate was checked for a precursor of Mo, Ru or Hf, on a native oxide, or for any precursor on a layer. The SiO₂ slab isn't in its lowest form. The values here count from the slab as it was prepared, unless they say otherwise.", "definitions": "Energies are electronic ones, in eV, with no zero-point term. A binding energy, a top and a reaction energy count from the surface and the molecule apart, and are negative where they lie lower. A reaction's top is its highest saddle, or what stands in for one, and its products may lie higher still. Its barrier is that top above the whole molecule's bound state, as it's given. No barrier was searched between that state and the gas or a path's start, so the desorption barrier is taken as the binding's size. A reaction's values are those of the site where its path was followed, and its product may lie lower at another. A table of the fastest reaction's rates takes each method's own fastest at each temperature. But on a layer each reaction's way in from the gas was followed too, and gives the top where it's the harder step. A layer's loss counts from the intact layer, with any co-reactant apart. It's that of one of the better-held molecules, so a weaker one may go sooner, and the last ones later. A method that has no value for it is given r²SCAN+rVV10's in the fates. Those and the uptakes are a freshly dosed layer's, before any co-reactant. A star marks what is bound to the surface, and ·H a molecule or ligand that has taken up a hydrogen.", "rates": {"about": "Rates are by transition-state theory, from each named method's energies on r²SCAN+rVV10's structures, with a value for each temperature. The spread is the range of the methods' logarithms. rev-vdW-DF2 and optB88-vdW are close kin, so their agreement shows little. Gases are ideal, with their translation, rigid rotation, symmetry number and spin. Calculated vibrations are r²SCAN+rVV10's harmonic ones, of the whole molecule and of the surface's light atoms that it engages. A small imaginary one counts as real, and any under 50 cm⁻¹ is raised to that. Estimated vibrations come from a rule of ours, which turns a gas's rigid motions into soft vibrations and is fitted to calculated ones, so their prefactors are only typical ones. On 919 calculated states, most of them outside that fit, it misses the free energy's thermal part by 12% on average (about 13-fold in a rate at 280 °C), and by far more with bulky ligands, so it's shifted to match a like calculated state where there is one. For a bulky precursor that is bonded or reacting on an insulator's layer, that shift instead comes from fits of ours to how tightly its structure is held, made on about 4,000 calculated states. With each face left out in turn, they miss those states' thermal part by 5% on average (about threefold in a rate at 250 °C). They're less sure in the most crowded states, and at a top that is no saddle. On a conductor's layer the same fits are used, and are less sure, since they were made on insulators. They're corrected there by half of their mean miss on the clean face, for that precursor or else for others. Every site is taken to cover 0.2 nm², to match the calculated one, to ignore its neighbours and to trap each molecule that strikes it while it's empty. Desorption follows from that by detailed balance. “At once” marks a constant over kT/h, about 10¹³ s⁻¹, where this theory fails and no spread is given. A reaction's rate is how fast an unreacted site is converted for good, if that were its only reaction. A product can fall back until its by-product leaves, or until a further step uses it up, which is assumed to take a second. Only the time that a site spends unreacted is counted, so a rate can exceed that step's. A layer's group that leaves as a molecule counts as lost only once it's in the gas. An H atom that splits off an arriving molecule on a metal is assumed not to return. The rate includes the wait for a molecule, so it can't exceed the collisions, and methods that all reach that limit may still differ on the barrier. Tunnelling, other conformers and a weakly bound molecule's free gliding are left out, so the spread isn't the whole error. These are single steps on an ideal face, and not rates of growth.", "celsius": [150, 250, 350], "pressures_Pa": {"precursor": 10, "inhibitor": 100, "co-reactant": 100}}, "surfaces": {"Cu(111)": {"is": "bare Cu(111)", "work_function_eV": {"r²SCAN+rVV10": 4.93}}, "SiO₂": {"is": "amorphous SiO₂ with 4.1 OH per nm²", "note": "This is one patch of 1.5 nm² of one glass, whose sites differ from each other and from other patches'. It has strained small rings, and hollows about 5 Å deep.", "slab's_band_edges_from_the_vacuum_eV": {"r²SCAN+rVV10": {"highest_filled": -8.15, "lowest_empty": -1.93}, "HSE06-D3(BJ)": {"highest_filled": -9.09, "lowest_empty": -1.75}}}}, "precursor_on_the_clean_surfaces": {"Cu(111)": {"cell": "0.88 nm², 64 atoms before the gas, 4×4 k-points and 510 eV", "doubts": ["Some of these results are doubtful; see the notes after them."], "whole_molecule": {"held_by": "3 bonds between its N and the face's Cu and 3 bonds between its Hf and the face's Cu", "shortest_distances_Å": {"its N to the face's Cu": 2.24, "its Hf to the face's Cu": 3.09}, "its_most_stretched_bond": "Hf–N, by 4%", "bader_charge_of_the_bound_molecule_e": 0.0, "binding_energy_eV": {"r²SCAN+rVV10": -1.37, "rev-vdW-DF2": -0.8, "optB88-vdW": -1.01, "spread": "0.57 eV (42%)"}, "vibrations": "calculated", "desorption": {"log10_prefactor_per_second_at_250_C": 21.4, "log10_rate_constant_per_second": {"r²SCAN+rVV10": [5.9, 8.9, 10.8], "rev-vdW-DF2": [12.6, "at once", "at once"], "optB88-vdW": [10.1, 12.3, "at once"], "spread": [6.7, null, null]}}}, "fastest_reaction_by_r²SCAN+rVV10_at_250_C": {"equation": "HfCp(NMe₂)₃ → C₁₁H₂₂HfN₃* + H*, by C–H scission", "doubts": ["Some of these results are doubtful; see the notes after them."], "sort": "scission of one of its C–H bonds", "lengths_at_its_top_Å": {"C–H, parting": 1.83}, "bader_charge_of_the_gas's_atoms_at_its_end_e": 0.03, "barrier_eV": {"r²SCAN+rVV10": 0.72, "rev-vdW-DF2": 0.46, "optB88-vdW": 0.47, "spread": "0.26 eV (36%)"}, "reaction_energy_eV": {"r²SCAN+rVV10": -0.87, "rev-vdW-DF2": -0.5, "optB88-vdW": -0.7, "spread": "0.37 eV (43%)"}, "vibrations": "calculated", "log10_prefactor_per_second_at_250_C": 15.0, "notes_on_the_results": {"doubts": ["By r²SCAN+rVV10 at 250 °C its H could return within a second, so its rate holds only if that H is carried off."]}}, "log10_rate_of_the_fastest_reaction_per_site_per_second": {"r²SCAN+rVV10": [4.1, 3.9, 3.3], "rev-vdW-DF2": [2.5, 1.6, 0.9], "optB88-vdW": [4.0, 3.3, 2.5], "spread": [1.6, 2.3, 2.4]}, "other_reactions": [{"equation": "HfCp(NMe₂)₃ → Hf(C₅H₅)(NMe₂)₂* + NMe₂*", "doubts": ["Some of these results are doubtful; see the notes after them."], "r²SCAN+rVV10": {"reaction_energy_eV": -1.3}, "notes_on_the_results": {"doubts": ["At 250 °C its product mostly falls back.", "On its path the molecule comes near its periodic image, so the values include that contact."]}}, {"equation": "HfCp(NMe₂)₃ → Hf(NMe₂)₃* + C₅H₅*", "doubts": ["Some of these results are doubtful; see the notes after them."], "r²SCAN+rVV10": {"reaction_energy_eV": -1.75}, "notes_on_the_results": {"doubts": ["Another proposed path, which might be lower, came to nothing in DFT.", "On its path the molecule comes near its periodic image, so the values include that contact.", "Its reaction energy is that of a lower form of the product, to which no way was calculated."]}}], "notes_on_the_results": {"doubts": ["The bound molecule comes within 2.3 Å of its periodic image, so its energy includes that contact."]}}, "SiO₂": {"cell": "1.45 nm², 101 atoms before the gas, 1×1 k-points and 540 eV", "doubts": ["Some of these results are doubtful; see the notes after them."], "whole_molecule": {"held_by": "1 hydrogen bond between its N and the face's H", "shortest_distances_Å": {"its N to the face's H": 1.6}, "its_most_stretched_bond": "Hf–N, by 5%", "bader_charge_of_the_bound_molecule_e": 0.15, "binding_energy_eV": {"r²SCAN+rVV10": -1.3, "rev-vdW-DF2": -1.15, "optB88-vdW": -1.51, "HSE06-D3(BJ)": -1.37, "ωB97M-V": -1.32, "spread": "0.36 eV (28%)"}, "vibrations": "calculated", "desorption": {"log10_prefactor_per_second_at_250_C": 20.6, "log10_rate_constant_per_second": {"r²SCAN+rVV10": [6.2, 9.0, 10.9], "rev-vdW-DF2": [8.0, 10.4, 12.0], "optB88-vdW": [3.7, 6.9, 9.1], "HSE06-D3(BJ)": [5.4, 8.3, 10.3], "ωB97M-V": [6.0, 8.8, 10.7], "spread": [4.3, 3.5, 2.9]}}}, "fastest_reaction_by_r²SCAN+rVV10_at_250_C": {"equation": "O–H* + HfCp(NMe₂)₃ → O–Hf(C₅H₅)(NMe₂)₂* + HNMe₂", "sort": "exchange of its NMe₂ with the face's O–H", "lengths_at_its_top_Å": {"O–H, parting": 1.85, "H–N, forming": 1.02, "Hf–O, forming": 2.92}, "barrier_eV": "Its top lies below the bound state that is given.", "reaction_energy_with_the_by_product_in_the_gas_eV": {"r²SCAN+rVV10": -1.74, "rev-vdW-DF2": -1.66, "optB88-vdW": -1.95, "HSE06-D3(BJ)": -1.9, "ωB97M-V": -1.85, "spread": "0.29 eV (17%)"}, "desorption_barrier_of_the_by_product_eV": {"r²SCAN+rVV10": 0.58, "rev-vdW-DF2": 0.46, "optB88-vdW": 0.57, "HSE06-D3(BJ)": 0.44, "ωB97M-V": 0.62, "spread": "0.18 eV (31%)"}, "vibrations": "calculated"}, "log10_rate_of_the_fastest_reaction_per_site_per_second": {"r²SCAN+rVV10": [4.1, 4.1, 4.0], "rev-vdW-DF2": [4.1, 4.1, 4.0], "optB88-vdW": [4.1, 4.1, 4.0], "HSE06-D3(BJ)": [4.1, 4.1, 4.0], "ωB97M-V": [4.1, 4.1, 4.0], "spread": [0.0, 0.0, 0.0]}, "other_reactions": [{"equation": "O–H* + HfCp(NMe₂)₃ → O–Hf(NMe₂)₃* + CpH", "doubts": ["Some of these results are doubtful; see the notes after them."], "r²SCAN+rVV10": {"reaction_energy_with_the_by_product_in_the_gas_eV": -0.67}, "notes_on_the_results": {"doubts": ["Another proposed path, which might be lower, came to nothing in DFT."]}}], "notes_on_the_results": {"doubts": ["One of its paths starts from a minimum at about -1.8 eV in r²SCAN+rVV10, which lies below the bound molecule but wasn't counted as whole. A molecule that settles there is held more firmly, and may face higher barriers, than is given."]}}}, "inhibitor_on_the_clean_surfaces": {"Cu(111)": {"cell": "0.88 nm², 64 atoms before the gas, 4×4 k-points and 510 eV", "whole_molecule": {"held_by": "1 bond between its S and the face's Cu", "shortest_distances_Å": {"its S to the face's Cu": 2.34}, "bader_charge_of_the_bound_molecule_e": 0.08, "binding_energy_eV": {"r²SCAN+rVV10": -0.93, "rev-vdW-DF2": -0.74, "optB88-vdW": -0.78, "spread": "0.19 eV (20%)"}, "vibrations": "calculated", "desorption": {"log10_prefactor_per_second_at_250_C": 16.3, "log10_rate_constant_per_second": {"r²SCAN+rVV10": [6.3, 8.3, 9.5], "rev-vdW-DF2": [8.6, 10.1, 11.1], "optB88-vdW": [8.1, 9.7, 10.7], "spread": [2.3, 1.8, 1.6]}}}, "fastest_reaction_by_r²SCAN+rVV10_at_250_C": {"equation": "EtSH → SEt* + H*, by S–H scission", "doubts": ["Some of these results are doubtful; see the notes after them."], "sort": "scission of its S–H bond", "lengths_at_its_top_Å": {"S–H, parting": 1.68}, "bader_charge_of_the_gas's_atoms_at_its_end_e": -0.66, "barrier_eV": {"r²SCAN+rVV10": 0.38, "rev-vdW-DF2": 0.45, "optB88-vdW": 0.53, "spread": "0.15 eV (39%)"}, "vibrations": "calculated", "log10_prefactor_per_second_at_250_C": 13.0, "notes_on_the_results": {"doubts": ["By r²SCAN+rVV10 at 250 °C its H could return within a second, so its rate holds only if that H is carried off.", "Its reaction energy is that of a lower form of the product, to which no way was calculated."]}}, "log10_rate_of_the_fastest_reaction_per_site_per_second": {"r²SCAN+rVV10": [5.5, 5.5, 5.4], "rev-vdW-DF2": [5.3, 4.9, 4.5], "optB88-vdW": [5.1, 4.6, 4.2], "spread": [0.4, 0.9, 1.2]}, "other_reactions": [{"equation": "EtSH → SH* + C₂H₅*", "notes_on_the_results": {"doubts": ["At 250 °C its product mostly falls back."]}}]}, "SiO₂": {"cell": "1.45 nm², 101 atoms before the gas, 1×1 k-points and 540 eV", "whole_molecule": {"held_by": "2 hydrogen bonds between its S and the face's H", "shortest_distances_Å": {"its S to the face's H": 2.38}, "bader_charge_of_the_bound_molecule_e": 0.08, "binding_energy_eV": {"r²SCAN+rVV10": -0.8, "rev-vdW-DF2": -0.8, "optB88-vdW": -0.97, "HSE06-D3(BJ)": -0.91, "ωB97M-V": -0.79, "spread": "0.18 eV (22%)"}, "vibrations": "calculated", "desorption": {"log10_prefactor_per_second_at_250_C": 16.1, "log10_rate_constant_per_second": {"r²SCAN+rVV10": [7.9, 9.5, 10.5], "rev-vdW-DF2": [8.0, 9.5, 10.6], "optB88-vdW": [5.9, 7.9, 9.2], "HSE06-D3(BJ)": [6.6, 8.5, 9.7], "ωB97M-V": [8.0, 9.6, 10.6], "spread": [2.1, 1.7, 1.4]}}}, "fastest_reaction_by_r²SCAN+rVV10_at_250_C": {"equation": "OH* + EtSH → SEt* + H₂O", "sort": "condensation of its S–H with the face's O–H group", "lengths_at_its_top_Å": {"S–H, parting": 2.23, "Si–O, parting": 1.98, "H–O, forming": 0.97, "Si–S, forming": 2.25}, "barrier_eV": {"r²SCAN+rVV10": 1.72, "rev-vdW-DF2": 1.71, "optB88-vdW": 1.75, "HSE06-D3(BJ)": 1.76, "ωB97M-V": 1.83, "spread": "0.12 eV (7%)"}, "reaction_energy_with_the_by_product_in_the_gas_eV": {"r²SCAN+rVV10": 0.5, "rev-vdW-DF2": 0.47, "optB88-vdW": 0.36, "HSE06-D3(BJ)": 0.39, "ωB97M-V": 0.46, "spread": "0.14 eV (28%)"}, "desorption_barrier_of_the_by_product_eV": {"r²SCAN+rVV10": 0.2, "rev-vdW-DF2": 0.06, "optB88-vdW": 0.13, "HSE06-D3(BJ)": 0.06, "ωB97M-V": 0.17, "spread": "0.14 eV (70%)"}, "vibrations": "calculated", "log10_prefactor_per_second_at_250_C": 11.4}, "log10_rate_of_the_fastest_reaction_per_site_per_second": {"r²SCAN+rVV10": [-12.1, -9.7, -8.0], "rev-vdW-DF2": [-12.0, -9.6, -8.0], "optB88-vdW": [-10.6, -8.3, -6.9], "HSE06-D3(BJ)": [-11.3, -9.0, -7.5], "ωB97M-V": [-13.4, -10.7, -8.9], "spread": [2.8, 2.4, 2.0]}, "other_reactions": [{"equation": "EtSH → SEt* + H*, by S–H scission, opening one of the face's Si–O bonds", "notes_on_the_results": {"doubts": ["At 250 °C its product mostly falls back.", "A path with a saddle 0.22 eV lower was passed over, for its poorer product or its other stages."]}}]}}, "inhibitor_layers": {"Cu(111)": {"form": "a layer of C₂H₅S from EtSH, held by S–Cu bonds (EtSH → C₂H₅S* + ½ H₂)", "molecules_in_the_cell": 9, "molecules_per_nm2": 6.1, "height_Å": 5.3, "bonds_to_the_face": {"S–Cu": {"for_each_molecule": 3.0, "mean_Å": 2.32}}, "share_of_the_face_hidden_from_above": 0.97, "widest_opening_from_above_Å": 0.5, "widest_opening_with_one_missing_Å": 2.8, "energy_of_adding_the_first_eV": {"r²SCAN+rVV10": -1.36, "rev-vdW-DF2": -1.1, "optB88-vdW": -1.13, "spread": "0.26 eV (19%)"}, "loss_by_heat": {"equation": "C₂H₅S* → C₂H₅* + S*", "doubts": ["Some of these results are doubtful; see the notes after them."], "reaction_energy_eV": {"r²SCAN+rVV10": 0.7, "rev-vdW-DF2": 0.58, "optB88-vdW": 0.44, "spread": "0.26 eV (37%)"}, "vibrations": "calculated and estimated", "notes_on_the_results": {"doubts": ["By r²SCAN+rVV10 at 250 °C its product mostly falls back, so its rate of crossing is an upper limit on its decomposing by this path.", "A stretch of its way has no located saddle, and a higher one may lie there.", "In C₂H₅S* → C₂H₅* + S* nothing was followed to the gas. Its products lie where the path ended, which may be far above their lowest places. So the molecule may decompose nearly as fast as it crosses that top.", "At the top of C₂H₅S* → C₂H₅* + S* one of the face's Cu atoms is pulled 2.0 Å out of it. The top's energy includes that, so it isn't the reaction's on a flat face."]}}, "loss_by_H₂O": {"equation": "C₂H₅S* + H₂O → EtSH + OH*", "doubts": ["Some of these results are doubtful; see the notes after them."], "top_eV": {"r²SCAN+rVV10": 0.84, "rev-vdW-DF2": 0.91, "optB88-vdW": 0.83, "spread": "0.08 eV (10%)"}, "note": "In r²SCAN+rVV10 its top is crossed far faster than this, and the rate is set by the escape of what leaves.", "reaction_energy_with_the_by_product_adsorbed_eV": {"r²SCAN+rVV10": 0.83, "rev-vdW-DF2": 0.9, "optB88-vdW": 0.8, "spread": "0.10 eV (12%)"}, "reaction_energy_with_the_by_product_in_the_gas_eV": {"r²SCAN+rVV10": 1.77, "rev-vdW-DF2": 1.71, "optB88-vdW": 1.71, "spread": "0.06 eV (3%)"}, "the_same_with_the_product_settled_to_a_lower_form_which_the_rates_do_not_use_eV": {"r²SCAN+rVV10": 1.26, "rev-vdW-DF2": 1.24, "optB88-vdW": 1.24, "spread": "0.02 eV (2%)"}, "vibrations": "calculated", "notes_on_the_results": {"doubts": ["Another proposed path, which might be lower, came to nothing in DFT."]}}}, "SiO₂": {"no_layer": "No layer was built, since by r²SCAN+rVV10 the whole molecule leaves within a second even at 100 °C, and no reaction that was found would leave a lasting product within an hour at 1 kPa and up to 400 °C."}}, "precursor_on_a_full_layer": {"Cu(111)": {"note": "These take the layer as given, though r²SCAN+rVV10 doesn't show it to stay at 250 or 350 °C.", "cell": "1.48 nm², with 180 atoms in the slab and its layer, 2×2 k-points and a cutoff of 510 eV", "not_searched": ["The clean face's reaction HfCp(NMe₂)₃ → Hf(NMe₂)₃* + C₅H₅* wasn't searched here.", "The products of scission of one of its C–H bonds didn't keep their bonds as DFT relaxed them.", "The products of scission of its Hf–NMe₂ bond didn't keep their bonds as DFT relaxed them."], "whole_molecule": {"held_by": "no bond or hydrogen bond, going by distances", "shortest_distances_Å": {"its H to an inhibitor's H": 2.39}, "height_of_its_Hf_above_the_undisturbed_layer's_highest_heavy_atom_Å": 4.4, "bader_charge_of_the_bound_molecule_e": 0.01, "binding_energy_eV": {"r²SCAN+rVV10": -0.53, "rev-vdW-DF2": -0.46, "optB88-vdW": -0.71, "spread": "0.25 eV (47%)"}, "vibrations": "estimated", "desorption": {"log10_rate_constant_per_second": {"r²SCAN+rVV10": ["at once", "at once", "at once"], "rev-vdW-DF2": ["at once", "at once", "at once"], "optB88-vdW": [12.0, "at once", "at once"]}}}, "fastest_reaction_by_r²SCAN+rVV10_at_250_C": {"equation": "[C₂H₅S]* + HfCp(NMe₂)₃ → NMe₂* + [C₂H₅S]Hf(C₅H₅)(NMe₂)₂, where the inhibitor's group is in square brackets", "doubts": ["Its way in between the inhibitors wasn't followed all the way from the gas, and may have a higher point.", "Some of these results are doubtful; see the notes after them."], "sort": "an attack at the S that anchors the inhibitor, with a ligand going to the face's Cu", "lengths_at_its_top_Å": {"Hf–N, parting": 3.25, "Hf–S, forming": 2.53}, "reaction_energy_with_the_by_product_in_the_gas_eV": {"r²SCAN+rVV10": 1.32, "rev-vdW-DF2": 1.3, "optB88-vdW": 1.26, "spread": "0.06 eV (5%)"}, "vibrations": "estimated", "log10_prefactor_per_second_at_250_C": 11.1, "notes_on_the_results": {"doubts": ["Its saddle wasn't followed down to the reactants and the products.", "The surface without what leaves was built afresh from the undisturbed layer, which gave a lower form than the search's own. No path to that form was searched.", "The search drew one of the face's own Cu atoms 3.4 Å up, and the energies include that. No barrier to that was calculated.", "The search drew one of the face's own Cu atoms 2.2 Å up in the products, and the energies include that. No barrier to that was calculated."]}}, "log10_rate_of_the_fastest_reaction_per_site_per_second": {"r²SCAN+rVV10": [-30.3, -25.3, -21.9], "rev-vdW-DF2": [-29.5, -24.7, -21.4], "optB88-vdW": [-23.0, -19.4, -16.9], "spread": [7.3, 5.9, 5.0]}}}, "precursor_on_a_layer_with_one_molecule_missing": {"Cu(111)": {"note": "These take the layer as given, though r²SCAN+rVV10 doesn't show it to stay at 250 or 350 °C.", "cell": "1.48 nm², with 172 atoms in the slab and its layer, 2×2 k-points and a cutoff of 510 eV", "not_searched": ["The clean face's reaction HfCp(NMe₂)₃ → Hf(NMe₂)₃* + C₅H₅* wasn't searched here."], "whole_molecule": {"held_by": "no bond or hydrogen bond, going by distances", "shortest_distances_Å": {"its H to an inhibitor's H": 2.1}, "height_of_its_Hf_above_the_undisturbed_layer's_highest_heavy_atom_Å": 2.4, "bader_charge_of_the_bound_molecule_e": 0.0, "binding_energy_eV": {"r²SCAN+rVV10": -0.78, "rev-vdW-DF2": -0.58, "optB88-vdW": -0.99, "spread": "0.41 eV (53%)"}, "vibrations": "estimated", "desorption": {"log10_prefactor_per_second_at_250_C": 19.1, "log10_rate_constant_per_second": {"r²SCAN+rVV10": [11.1, 12.7, "at once"], "rev-vdW-DF2": ["at once", "at once", "at once"], "optB88-vdW": [8.7, 10.7, 12.0]}}}, "fastest_reaction_by_r²SCAN+rVV10_at_250_C": {"equation": "HfCp(NMe₂)₃ → C₁₁H₂₂HfN₃* + H*, by C–H scission", "doubts": ["Some of these results are doubtful; see the notes after them."], "sort": "scission of one of its C–H bonds", "lengths_at_its_top_Å": {"C–H, parting": 1.93}, "barrier_eV": {"r²SCAN+rVV10": 1.62, "rev-vdW-DF2": 1.69, "optB88-vdW": 1.75, "spread": "0.13 eV (8%)"}, "top_eV": {"r²SCAN+rVV10": 0.84, "rev-vdW-DF2": 1.11, "optB88-vdW": 0.76, "spread": "0.35 eV (42%)"}, "reaction_energy_eV": {"r²SCAN+rVV10": 0.26, "rev-vdW-DF2": 0.4, "optB88-vdW": 0.04, "spread": "0.36 eV (138%)"}, "vibrations": "estimated", "log10_prefactor_per_second_at_250_C": 11.3, "notes_on_the_results": {"doubts": ["By r²SCAN+rVV10 at 250 °C its H could return within a second, so its rate holds only if that H is carried off.", "Its product has a HfC₁₁H₂₂N₃ with no bond to the face or the layer. Whether that would stay wasn't calculated.", "The search moved inhibitors by up to 1.7 Å across the face, and the energies include that. No barrier to those moves was calculated, so the layer may block more than this shows."]}}, "log10_rate_of_the_fastest_reaction_per_site_per_second": {"r²SCAN+rVV10": [-13.4, -11.7, -10.4], "rev-vdW-DF2": [-16.6, -14.2, -12.5], "optB88-vdW": [-12.5, -10.9, -9.8], "spread": [4.1, 3.3, 2.7]}}}, "comparison": {"about": "These are calculated steps on ideal slabs, and no forecast of whether or where a film grows, even where the methods agree. A rule that we built on such steps called 22 of 50 published cases of selective deposition rightly (44%), where always saying “no selectivity” gets 25. What follows comes from the same states as the rates above. The precursor's uptake is how often an empty site gains it for at least a second. Where the bound molecule stays that long, every collision is assumed to count, less any that a calculated saddle before that state turns back. Otherwise it's the collisions times the chance of its likeliest reaction that leaves its central atom there. It has a range where a product can fall back or carry that atom off, or where the whole molecule, if it ignored its neighbours, would fill most sites but leaves within a second, as the further step that uses that state up takes a second or no time. Where r²SCAN+rVV10 has a by-product leave within that second, its calculated exit is the further step, and gives no range. By our own criterion the inhibitor stays where a lone molecule takes the layer's form within 100 s at 100 Pa, and then can't return to the gas within a second. A form that loses an H to a metal, or an acidic one to a bare metallic nitride's N or a metal's adsorbed O (whose hop to the metal is assumed), stays instead unless it's over 0.2 eV uphill in free energy, with that H adsorbed or gone as H₂ at 0.1 Pa, and always where we lack the H's energy. The layer is then taken to be complete, unless heat removes one of its molecules, or takes one over the top of a scission on a metal (other than a β hydrogen's), within a second, which may only thin it, and the precursor then has no rate. Nor has it where a form that wouldn't last crosses such a top, or loses one of two fragments other than H, sooner than it returns to the gas. Otherwise, where no form stays the surface is taken to be clean, though a few molecules may still break there, and where only another form does, whose layer wasn't calculated, the precursor has no rate. A layer is full by our own cut-off on what a further molecule gains, and a missing molecule's site is as it was before the inhibitor came. Further bonds, cross-links and reactions of a molecule's leftover ligands are left out, and only a few sorts of loss were searched. A form that has given off a by-product is assumed not to return, though on a hydroxylated oxide it might, by taking a neighbouring OH's proton.", "the_inhibitor's_fate": {"Cu(111)": {"rev-vdW-DF2": ["thins or decomposes", "thins or decomposes", "thins or decomposes"], "optB88-vdW": ["thins or decomposes", "thins or decomposes", "thins or decomposes"]}, "SiO₂": {"r²SCAN+rVV10": ["reacts too slowly to stay", "reacts too slowly to stay", "reacts too slowly to stay"], "rev-vdW-DF2": ["reacts too slowly to stay", "reacts too slowly to stay", "reacts too slowly to stay"], "optB88-vdW": ["reacts too slowly to stay", "reacts too slowly to stay", "reacts too slowly to stay"], "HSE06-D3(BJ)": ["reacts too slowly to stay", "reacts too slowly to stay", "reacts too slowly to stay"], "ωB97M-V": ["reacts too slowly to stay", "reacts too slowly to stay", "reacts too slowly to stay"]}}, "log10_of_the_precursor's_uptake_on_Cu(111)_over_that_on_SiO₂": {"without the inhibitor": {"r²SCAN+rVV10": [0.0, -0.1, -0.8], "rev-vdW-DF2": [-1.6, -2.5, -3.1], "optB88-vdW": [-0.1, -0.8, -1.6], "spread": [1.6, 2.4, 2.3]}}, "at_250_C": {"without the inhibitor": "By r²SCAN+rVV10, on Cu(111) the precursor is taken up by reacting (HfCp(NMe₂)₃ → C₁₁H₂₂HfN₃* + H*, by C–H scission), at about 10^4 s⁻¹. On Cu(111) that holds only if the H that it loses doesn't return, which is unlikely unless it reacts further, as the step is uphill in free energy even with that H gone as H₂. On SiO₂ the precursor is taken up by reacting (O–H* + HfCp(NMe₂)₃ → O–Hf(C₅H₅)(NMe₂)₂* + HNMe₂), at about 10^4 s⁻¹. Its calculated uptake is within tenfold on the two by r²SCAN+rVV10 and optB88-vdW, but at least tenfold faster on SiO₂ by rev-vdW-DF2. It's over 1 s⁻¹ on both by all 3 methods."}}, "run_times": {"about": "Measured hours of all the calculations that this pair draws on, most of which other records share. A card is a GPU.", "programs": ["dft", "dft", "PET-MAD-S 1.6.0", "dft-python", "simple-dftd3 1.7"], "r²SCAN+rVV10": {"core_hours": 2737.34, "card_hours": 0.39}, "rev-vdW-DF2": {"core_hours": 255.38}, "optB88-vdW": {"core_hours": 238.48}, "HSE06-D3(BJ)": {"core_hours": 2.55, "card_hours": 0.12}, "ωB97M-V": {"core_hours": 16.6, "card_hours": 0.25}, "searches, and other runs": {"core_hours": 863.89, "card_hours": 0.24}}}